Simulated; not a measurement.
{"formula": "Pb3Bi2S6", "space_group": "Cmcm", "property": "the elastic constants, and the bulk, shear and Young's moduli", "method": {"name": "small strains, starting from the crystal as relaxed in AM05", "program": "VASP 6.6.1", "run_in": "AM05", "as_run": ["VASP strained the relaxed crystal, in AM05."], "in_general": "The cell is strained slightly along each independent direction, its atoms are relaxed, and the elastic constants are read from the stresses, in the ground state's own method and magnetic order. The moduli are Hill's means for a dense polycrystal at 0 K. They say how a perfect crystal gives at first, and nothing of when it yields or breaks. Our DFT code, VASP or ABINIT gives the forces and stresses, and our own scripts fit the constants to them. Outside our DFT code they also relax the atoms, and they correct VASP's stress for its cutoff.", "caveats": ["The real crystal has Pb and Bi mixed almost equally on two sites. This is an ordered model of it, with Bi on the one that it seems to prefer."]}, "notes": ["VASP strained the relaxed crystal, in AM05."], "caution": "Some of these results are doubtful; see the notes after them.", "structure": {"cell": {"a": 4.075, "b": 13.408, "c": 20.609}, "sites": [["Pb", "4c", 0, 0.1823, 0.25], ["Bi", "8f", 0, 0.0846, 0.6329], ["Pb", "8f", 0, 0.3576, 0.5468], ["S", "4a", 0, 0, 0], ["S", "4c", 0, 0.8273, 0.25], ["S", "8f", 0, 0.274, 0.1036], ["S", "8f", 0, 0.4518, 0.6647]], "relaxed_in": "AM05", "starting_structure": "a guess, made by exchanging Pb and Bi on two sites of an entry of the Crystallography Open Database"}, "values": {"bulk_modulus_in_GPa": null, "shear_modulus_in_GPa": null, "Young's_modulus_in_GPa": null}, "notes_on_the_results": {"notes": ["Stiffness: a strain of about 1% moves atoms by up to 0.19 Å, too far for the stresses to be taken as linear in it, so there are no reliable elastic constants. The crystal is very soft along that motion, or unstable. Atoms of the site S3 move furthest, one of them roughly along [01−1], under the strain ε₁ = −1%, ε₄ = −1.5% (x along a and y in the plane of a and b).", "A linear fit to the stresses all the same gives, in GPa, C₁₁ = 92.8, C₁₂ = 37.6, C₁₃ = 29.3, C₂₂ = 70.5, C₂₃ = 35.1, C₃₃ = 88.2, C₄₄ = −10.8, C₅₅ = 18.9, C₆₆ = 36.3 (atoms relaxed under strains of about 1%, x along a and y in the plane of a and b). By those the crystal would be mechanically unstable. These numbers may be far off, and don't count as results."]}, "run_times": {"this_calculation": ["The learned potential PET-OMat, finite-difference Hessian to precondition DFT's relaxation, 6 runs (22 atoms): 12 to 14 s each on 4 vCPUs (AMD EPYC), summing to 76 s.", "VASP, AM05 relaxation in a fixed cell for the elastic constants, 6 runs (22 atoms, 90 k-points): from 8.1 min (3 steps) to 28 min (4 steps) on 32 vCPUs (AMD EPYC), summing to 2.0 h.", "Together these used 63 vCPU-hours."]}}